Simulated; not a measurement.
{"material": "amorphous SiO₂/largely crystalline HfO₂ with an oxide layer of 75% La and 25% Hg", "family": "dipole layers between amorphous silica and largely crystalline hafnia", "design": {"dopant": "La", "codopant": "Hg", "share": 25}, "added_cations_1e14_per_cm2": {"Hg": 1.81, "La": 5.44}, "method": "Learned potentials made this structure. NEP89 quenched the two films, and PET-MAD relaxed them, and then, with every mass set to 25 u, melted the middle of the stack at 5000 K, held it at 3200 K for 4.5 ps, cooled it to 1400 K in 9 ps and then to 100 K, and relaxed it. r²SCAN at 500 eV (PAW, Γ point, dipole correction) then relaxed it for up to 12 steps, towards 0.12 eV/Å. Atoms tagged 0 stayed where the potentials put them, and those tagged 2 moved as one body. The undoped stacks' and crystalline oxides' values were calculated beforehand in the DFT code, with the same PAW files. A threshold shift is the vacuum step of a blank, which is the same stack with a layer of HfO₂, less this stack's.", "check_against_measurements": "This method missed its check: for six elements, differences between mean shifts were 0.32 V off, where 0.25 was allowed and predicting no change gives 0.44. That supports a large change's direction, and not its size. The other quantities are unchecked. No measured shift was compared for Hg.", "limits": "There is no silicon channel, gate metal or fixed charge, and the layer was put at the interface by hand. The potentials have no explicit long-range electrostatics. PET-MAD's energies favour large dipoles more than r²SCAN's do, so it probably exaggerates differences between layers. The slab's free faces can set its gap. The melt's height is fixed by an assumed volume for each oxide, which the added thickness mostly repeats.", "note": "This is one small glass. Its step scatters from glass to glass by 0.6 to 1.2 V, depending on the layer, so only the mean of many is a prediction. A state's shares are as the DFT code divides it among the atoms, and another division would give other shares.", "zero_of_the_shifts": "The blank only adds HfO₂ to HfO₂, which should shift nothing, yet its vacuum step lies 0.26 ± 0.05 V from that of the stack with no layer, for an unknown cause. So the zero of these shifts is unsure by about that much, and those from the blank were mostly more negative than the measured ones.", "threshold_shift_of_all_cells_V": {"mean": -0.756, "standard_error": 0.068, "cells": 102, "mean_from_the_stack_with_no_layer": -0.483}, "r2SCAN": {"vacuum_step_hafnia_less_silica_eV": -1.767, "slab_gap_eV": 3.012, "highest_filled_state_shares": {"Si": 0.01, "O": 0.83, "Hf": 0.02, "Hg": 0.12, "La": 0.02}, "lowest_empty_state_shares": {"Si": 0.01, "O": 0.51, "Hf": 0.09, "Hg": 0.36, "La": 0.02}, "threshold_shift_V": 0.375, "largest_force_left_eV_per_angstrom": 0.536, "dopants": {"Hg": {"effective_coordination_number": 3.59, "oxygen_bond_angstrom": 2.207, "share_of_its_oxygens_on_Si": 0.5, "share_of_its_oxygens_on_Hf": 0.62}, "La": {"effective_coordination_number": 5.64, "oxygen_bond_angstrom": 2.458, "share_of_its_oxygens_on_Si": 0.62, "share_of_its_oxygens_on_Hf": 0.38}}, "Si_O_Si_bridges": 39, "oxygens_on_one_Si": 18, "O_O_bonds": 0}, "structure_from_the_learned_potentials": {"cell_angstrom": [10.5, 10.5, 29.0], "elements": "Si O O O O O O O O O Si Si O Si O O O O O Si O O Si Si Si O O Si O O O O O Si Si Si Si O O O Si O Si O O Si O Si O O O O O O O Si Si O O Si O Si Si O O Si O O O O O Si Hf Hf O Hf Hf O O O Hf O Hf O O O O O O O O O O O Hf Hf O O O O O O O O O O O Hf O O O Hf O Hf Hf O Hf O O Hf O Hf Hf O O Hf O O Hf O O Hf Hf O Hf O O O Hf O Hf O O Hf O O O O Hg La La O La La Hg La O O La O O O O", "tags": "0100100000001111101000011001101000111101010101101010101100100110000111101112121222122222222111221122211212211212121112121222111221112121111212211111111111111111111", "positions_angstrom": [[1.001, 0.464, 6.273], [0.831, 9.348, 10.153], [0.733, 9.462, 5.646], [10.414, 1.648, 5.932], [8.121, 0.502, 14.896], [9.079, 9.995, 8.61], [3.467, 5.588, 7.485], [7.79, 6.24, 5.285], [2.524, 7.428, 5.66], [0.857, 7.606, 7.598], [3.625, 1.691, 6.737], [9.263, 5.832, 5.868], [1.691, 1.754, 14.182], [5.67, 8.505, 10.72], [6.327, 2.894, 12.42], [4.861, 5.927, 15.374], [9.588, 5.799, 12.341], [1.061, 4.887, 7.834], [2.121, 0.098, 12.227], [0.24, 6.236, 8.228], [2.949, 3.075, 7.223], [9.174, 3.035, 7.964], [0.988, 7.881, 5.995], [10.415, 5.277, 11.074], [2.708, 4.22, 11.258], [4.939, 6.402, 5.337], [7.831, 2.153, 5.907], [2.47, 1.608, 12.769], [0.013, 6.308, 9.818], [4.55, 7.909, 7.417], [4.965, 1.548, 10.5], [6.599, 3.22, 7.964], [0.977, 0.293, 7.879], [2.572, 4.368, 8.098], [9.496, 2.298, 10.914], [0.078, 10.446, 9.195], [1.024, 9.367, 11.794], [7.251, 9.038, 10.483], [10.41, 6.859, 5.275], [5.446, 7.97, 12.194], [3.802, 6.824, 6.452], [8.077, 2.227, 10.108], [9.294, 2.764, 6.341], [7.656, 4.732, 9.779], [5.089, 1.95, 6.069], [6.449, 6.417, 15.06], [2.859, 4.165, 9.646], [7.906, 3.385, 8.942], [2.159, 2.755, 11.708], [3.947, 0.714, 7.97], [6.098, 0.145, 12.594], [9.305, 6.053, 7.492], [10.461, 1.22, 10.18], [6.349, 5.993, 7.447], [10.154, 3.763, 10.594], [5.475, 1.558, 12.107], [7.565, 9.588, 8.941], [6.233, 4.165, 5.51], [1.783, 8.133, 12.51], [6.339, 5.727, 5.84], [6.504, 0.295, 8.715], [4.968, 0.476, 9.257], [4.37, 3.022, 18.281], [2.498, 0.951, 5.825], [7.126, 8.416, 7.922], [6.422, 2.822, 6.378], [9.533, 4.225, 5.615], [10.06, 9.712, 12.401], [5.639, 7.149, 9.749], [1.482, 5.237, 11.681], [4.634, 9.544, 10.017], [5.906, 7.376, 8.152], [1.628, 2.969, 19.58], [8.778, 2.902, 19.579], [2.687, 4.264, 14.902], [8.877, 7.061, 23.296], [5.317, 8.423, 19.545], [1.874, 8.315, 21.712], [3.596, 9.591, 20.048], [1.877, 0.34, 21.906], [3.626, 9.727, 22.196], [5.376, 8.315, 21.714], [1.298, 3.074, 15.83], [0.129, 5.911, 23.72], [3.626, 3.104, 23.667], [8.876, 5.588, 21.91], [0.126, 8.351, 23.668], [5.375, 3.064, 21.71], [7.122, 3.103, 23.666], [7.126, 8.353, 23.671], [3.628, 0.664, 23.72], [9.914, 8.224, 14.72], [2.255, 7.98, 15.273], [6.129, 2.68, 15.426], [3.626, 4.476, 22.195], [0.126, 9.726, 22.198], [2.097, 1.256, 18.674], [3.582, 3.588, 19.572], [0.127, 3.102, 23.665], [7.125, 0.664, 23.725], [1.877, 3.066, 21.71], [8.511, 1.285, 18.371], [9.54, 9.206, 17.702], [3.627, 5.913, 23.723], [1.162, 3.91, 17.787], [8.875, 8.315, 21.714], [5.378, 0.34, 21.906], [0.444, 8.353, 16.321], [7.208, 4.142, 20.006], [5.375, 5.59, 21.907], [0.134, 9.584, 20.05], [7.126, 9.726, 22.2], [0.024, 4.321, 20.059], [1.878, 7.06, 23.294], [7.024, 5.296, 18.269], [10.328, 4.006, 14.976], [3.572, 0.144, 17.65], [8.875, 0.339, 21.911], [5.95, 6.686, 19.054], [5.377, 1.811, 23.294], [8.598, 6.579, 18.711], [8.876, 1.811, 23.295], [5.376, 7.061, 23.296], [7.125, 5.914, 23.72], [5.216, 9.45, 17.832], [0.078, 0.479, 18.31], [7.264, 5.85, 16.333], [0.127, 0.663, 23.721], [1.877, 1.812, 23.294], [7.212, 9.204, 19.95], [0.444, 6.445, 16.639], [1.931, 8.373, 19.619], [7.125, 4.477, 22.195], [10.485, 1.789, 19.859], [0.127, 4.476, 22.195], [0.401, 1.28, 16.514], [1.751, 9.399, 17.794], [3.409, 7.249, 18.918], [9.017, 8.322, 19.536], [1.879, 5.59, 21.904], [10.334, 5.461, 18.278], [3.622, 8.354, 23.666], [8.875, 3.065, 21.712], [4.572, 3.9, 15.581], [0.423, 7.069, 19.419], [5.043, 1.551, 18.367], [6.884, 5.472, 13.79], [8.822, 4.102, 17.955], [3.558, 7.045, 16.833], [0.856, 6.194, 13.921], [7.872, 9.196, 13.287], [3.858, 10.476, 15.751], [6.212, 5.196, 11.475], [8.08, 3.304, 14.144], [10.24, 0.62, 14.228], [6.879, 0.634, 16.787], [4.072, 1.561, 13.047], [5.308, 4.189, 17.61], [3.839, 9.21, 13.793], [4.057, 4.7, 11.917], [9.286, 2.133, 12.497], [6.434, 8.017, 14.823], [3.429, 2.772, 16.901]]}, "structure_after_r2SCAN": {"cell_angstrom": [10.5, 10.5, 29.0], "elements": "Si O O O O O O O O O Si Si O Si O O O O O Si O O Si Si Si O O Si O O O O O Si Si Si Si O O O Si O Si O O Si O Si O O O O O O O Si Si O O Si O Si Si O O Si O O O O O Si Hf Hf O Hf Hf O O O Hf O Hf O O O O O O O O O O O Hf Hf O O O O O O O O O O O Hf O O O Hf O Hf Hf O Hf O O Hf O Hf Hf O O Hf O O Hf O O Hf Hf O Hf O O O Hf O Hf O O Hf O O O O Hg La La O La La Hg La O O La O O O O", "tags": "0100100000001111101000011001101000111101010101101010101100100110000111101112121222122222222111221122211212211212121112121222111221112121111212211111111111111111111", "positions_angstrom": [[1.001, 0.464, 6.273], [0.908, 9.325, 10.073], [0.733, 9.462, 5.646], [10.414, 1.648, 5.932], [7.988, 0.274, 14.665], [9.079, 9.995, 8.61], [3.467, 5.588, 7.485], [7.79, 6.24, 5.285], [2.524, 7.428, 5.66], [0.857, 7.606, 7.598], [3.625, 1.691, 6.737], [9.263, 5.832, 5.868], [1.644, 1.776, 14.006], [5.636, 8.512, 10.686], [6.344, 2.913, 12.265], [4.712, 5.785, 14.929], [9.519, 5.609, 12.271], [1.061, 4.887, 7.834], [2.299, 0.028, 12.157], [0.24, 6.236, 8.228], [2.949, 3.075, 7.223], [9.174, 3.035, 7.964], [0.988, 7.881, 5.995], [10.366, 5.192, 10.986], [2.655, 4.116, 11.239], [4.939, 6.402, 5.337], [7.831, 2.153, 5.907], [2.479, 1.581, 12.656], [-0.021, 6.311, 9.81], [4.55, 7.909, 7.417], [4.887, 1.564, 10.469], [6.599, 3.22, 7.964], [0.977, 0.293, 7.879], [2.572, 4.368, 8.098], [9.49, 2.274, 10.857], [0.087, 10.419, 9.178], [1.128, 9.348, 11.702], [7.224, 9.029, 10.477], [10.41, 6.859, 5.275], [5.404, 7.901, 12.119], [3.802, 6.824, 6.452], [8.06, 2.199, 10.074], [9.294, 2.764, 6.341], [7.671, 4.738, 9.759], [5.089, 1.95, 6.069], [6.294, 6.383, 14.754], [2.978, 4.225, 9.643], [7.906, 3.385, 8.942], [2.082, 2.614, 11.491], [3.947, 0.714, 7.97], [5.883, 0.12, 12.529], [9.305, 6.053, 7.492], [10.449, 1.166, 10.18], [6.349, 5.993, 7.447], [10.156, 3.706, 10.426], [5.432, 1.595, 12.062], [7.565, 9.588, 8.941], [6.233, 4.165, 5.51], [1.838, 8.067, 12.359], [6.339, 5.727, 5.84], [6.504, 0.295, 8.715], [4.959, 0.479, 9.243], [4.159, 3.046, 17.734], [2.498, 0.951, 5.825], [7.126, 8.416, 7.922], [6.422, 2.822, 6.378], [9.533, 4.225, 5.615], [10.162, 9.735, 12.288], [5.606, 7.147, 9.725], [1.437, 5.146, 11.584], [4.615, 9.539, 9.975], [5.906, 7.376, 8.152], [1.46, 2.936, 19.201], [8.578, 2.816, 19.206], [2.376, 4.416, 14.569], [8.691, 6.994, 22.915], [5.149, 8.347, 19.174], [1.687, 8.249, 21.33], [3.398, 9.511, 19.654], [1.69, 0.274, 21.525], [3.44, 9.661, 21.814], [5.19, 8.249, 21.332], [1.17, 3.074, 15.575], [-0.057, 5.845, 23.338], [3.44, 3.038, 23.285], [8.69, 5.522, 21.529], [-0.06, 8.284, 23.287], [5.188, 2.998, 21.329], [6.936, 3.037, 23.284], [6.939, 8.287, 23.29], [3.441, 0.598, 23.339], [9.754, 8.121, 14.432], [2.125, 7.912, 15.115], [6.047, 2.686, 15.086], [3.44, 4.41, 21.814], [-0.06, 9.659, 21.817], [1.916, 1.276, 18.22], [3.383, 3.593, 19.056], [-0.059, 3.036, 23.283], [6.939, 0.597, 23.343], [1.69, 2.999, 21.329], [8.302, 1.203, 18.032], [9.355, 9.144, 17.369], [3.441, 5.847, 23.341], [1.009, 3.921, 17.471], [8.689, 8.249, 21.332], [5.192, 0.273, 21.525], [0.315, 8.304, 16.006], [7.012, 4.087, 19.631], [5.189, 5.524, 21.526], [-0.053, 9.542, 19.69], [6.94, 9.66, 21.819], [-0.165, 4.266, 19.704], [1.692, 6.994, 22.912], [6.824, 5.188, 17.876], [10.182, 4.059, 14.82], [3.403, 0.04, 17.383], [8.689, 0.273, 21.53], [5.701, 6.64, 18.498], [5.191, 1.744, 22.912], [8.368, 6.504, 18.37], [8.69, 1.745, 22.914], [5.19, 6.994, 22.915], [6.938, 5.848, 23.339], [5.095, 9.424, 17.542], [-0.147, 0.44, 17.944], [7.169, 5.724, 15.932], [-0.059, 0.597, 23.339], [1.691, 1.746, 22.912], [7.016, 9.11, 19.612], [0.273, 6.414, 16.373], [1.7, 8.31, 19.244], [6.939, 4.41, 21.814], [10.311, 1.75, 19.474], [-0.059, 4.41, 21.813], [0.138, 1.282, 16.154], [1.524, 9.39, 17.476], [3.138, 7.186, 18.497], [8.823, 8.258, 19.149], [1.693, 5.524, 21.522], [10.11, 5.411, 17.95], [3.436, 8.288, 23.284], [8.689, 2.999, 21.33], [4.35, 3.712, 14.794], [0.186, 7.012, 19.117], [4.77, 1.557, 17.92], [6.803, 5.605, 13.417], [8.636, 4.012, 17.585], [3.623, 6.53, 16.626], [0.837, 6.078, 13.799], [7.824, 9.091, 13.166], [3.8, 10.47, 15.505], [6.028, 5.142, 11.259], [8.07, 3.525, 13.964], [10.162, 0.556, 14.029], [6.592, 0.613, 16.348], [4.059, 1.922, 13.062], [5.165, 4.16, 17.128], [3.8, 8.936, 13.727], [3.943, 4.491, 12.101], [9.296, 2.184, 12.445], [6.202, 7.988, 14.688], [3.267, 2.83, 16.328]]}, "run_times": ["melt and quench of 2 cells with the learned potential PET-MAD, 64 runs (163 atoms): 2,840 to 6,545 s each on 4 vCPUs (AMD EPYC, Intel Xeon).", "r²SCAN relaxation, 112 runs (163 atoms): 130 to 1,193 s each on 16 vCPUs (AMD EPYC, Intel Xeon).", "HSE06 single point, 4 runs (163 atoms): 837 to 1,008 s each on 16 vCPUs (Intel Xeon)."]}